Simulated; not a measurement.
{"formula": "MnScInSe3", "space_group": "P2_1/m", "property": "magnetic ordering temperature, exchange couplings and magnons", "method": {"name": "r²SCAN linear response, with a classical Monte Carlo", "program": "The DFT code and UppASD 6.0.2"}, "notes": ["These values belong to the calculated collinear order, which may well not be the real one, and another order would have others.", "The spins are turned slightly, with all the electrons free to relax, and the energy is mapped on E = −Σ J e·e over pairs of unit vectors, so a positive J favours parallel spins.", "The model leaves out anisotropy, which can hold a collinear order against a small gain.", "The Curie–Weiss temperature is much rougher than an ordering temperature, and can have the wrong sign where couplings compete.", "A coupling's neighbours are the number of such pairs that an atom of its first site has, on average.", "With the same couplings, quantum spins S would have mean-field and Curie–Weiss temperatures (S + 1)/S times as large as these classical ones.", "The remaining notes are on the crystal's structure and ground state.", "Without a U, the gap in r²SCAN+rVV10 of a compound with moments on an open d shell can be several times too narrow.", "r²SCAN+rVV10 can choose the wrong magnetic order, or give one to a crystal that really has none."], "caution": "Some of these results are doubtful; see the notes after them.", "structure": {"cell": {"a": 7.825, "b": 3.919, "c": 10.546, "beta": 109.54}, "sites": [["Mn", "2e", 0.0531, 0.25, 0.1101], ["Sc", "2e", 0.6887, 0.25, 0.6356], ["In", "2e", 0.2831, 0.25, 0.7858], ["Se", "2e", 0.0671, 0.25, 0.3483], ["Se", "2e", 0.5586, 0.25, 0.3695], ["Se", "2e", 0.7597, 0.25, 0.9193]], "relaxed_in": "r²SCAN+rVV10", "starting_structure": "a calculated one from the Open Quantum Materials Database"}, "values": {"neel_temperature_K": null, "mean_field_temperature_K": null, "curie_weiss_temperature_K": -1070, "model_keeps_the_order": false, "magnon_bandwidth_meV": null, "mean_spins_with_what_they_induce_μB": {"Mn": 4.8}, "chief_couplings": [{"pair": "Mn–Mn", "distance_Å": 2.94, "neighbours": 2, "spins": "opposed", "J_meV": -103.6}, {"pair": "Mn–Mn", "distance_Å": 3.92, "neighbours": 2, "spins": "parallel", "J_meV": -31.3}, {"pair": "Mn–Mn", "distance_Å": 6.27, "neighbours": 2, "spins": "opposed", "J_meV": -0.8}, {"pair": "Mn–Mn", "distance_Å": 8.41, "neighbours": 2, "spins": "opposed", "J_meV": -0.8}, {"pair": "Mn–Mn", "distance_Å": 8.75, "neighbours": 2, "spins": "opposed", "J_meV": -0.34}, {"pair": "Mn–Mn", "distance_Å": 8.75, "neighbours": 4, "spins": "parallel", "J_meV": -0.14}]}, "ground_state": {"method": "r²SCAN+rVV10", "program": "dft", "energy_above_hull_meV_per_atom": 71, "magnetic_order": "antiferromagnetic"}, "notes_on_the_results": {"notes": ["In this calculation it is an insulator.", "All of one atom's couplings add up to: Mn +148 meV. In such a sum each counts as positive where it favours this order. The model fades them out between 7 and 14 Å, and each sum is of the faded ones, though the chief couplings are given whole. In the model, parallel spins lie 211 meV per spin above this order, with the structure held.", "Cooled in UppASD, the model ends in a spiral or canted state, 0.61 meV per spin below this order. That gain is 0.8% of the cooled state's energy. In that state the Mn–Mn pairs at 2.94 Å that are opposed in this order have a mean cosine of −0.85, and the Mn–Mn pairs at 3.92 Å that are parallel in this order have a mean cosine of +0.45.", "In a classical Monte Carlo (UppASD) it is disordered even at a twenty-fifth of the 575 K of mean field, so no ordering temperature or magnons are given. Its couplings of over a twentieth of the strongest join the spins only into chains.", "The response is on a k-mesh of 108 points, with a smearing of 0.05 eV.", "For Cr, Mn, Fe and Ni, r²SCAN's couplings are usually too strong (judging by Alaei et al., arXiv:2504.15764). Classical spins order too low, which partly hides that in the temperature."]}, "run_times": {"this_property": ["r²SCAN single point (12 atoms, 48 k-points, spin-polarised, light settings): 21 s on 4 vCPUs (Intel Xeon).", "r²SCAN single point with exchange couplings (12 atoms, 108 k-points, spin-polarised): 2.2 min on 16 vCPUs (Intel Xeon).", "UppASD, classical Heisenberg Monte Carlo temperature scan with the model's ground state (2 spins and 76 couplings per cell, supercells of some thousands of spins): 36 s on 2 vCPUs (AMD EPYC).", "Together these used 38 vCPU-minutes."]}}